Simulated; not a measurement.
{"formula": "CaPtTeO6", "space_group": "P-31c", "property": "orbital make-up of the electronic states", "method": {"name": "r²SCAN, with Löwdin's projections of the states", "program": "our DFT code", "known_error": "In our tests on 61 crystals, our DFT code and VASP agreed within 0.05 eV on a centre and 1 point on a share nine times in ten, but another choice of orbitals often changes a share by 10 to 60% of itself, and typically moves a centre by 0.1 eV, or by 0.3 for an early metal's d and 0.7 for a metal's p."}, "notes": ["Our DFT code projects the states on free atoms' orbitals, made orthogonal by Löwdin's method, and our own script averages over energy, so counts and shares are approximate.", "A shell's centre is the mean energy of the middle 80% of its filled states, over all its element's atoms, and its marks are the means around their 10% and 90% points. Its count includes its share of the bonds, so a formally empty shell has one too.", "What a shell has below the lowest energy that is counted, as in the 2s bands of N, O and F, is left out, so its count can be short.", "Energies are from the valence-band top, and states are counted down to −12 eV, or −17 for Te 5s. A shell may have gaps between its marks, so its centre is a mean and needn't be a level. Weight in a distant band can pull a mark far out, and the centre too.", "The shares of the highest filled and the lowest empty state are means over any states that are degenerate with them. Those within 0.3 eV can differ, since a flatter band nearby can outweigh that state.", "The rest of the states lies in shells that aren't named, such as most elements' outer s, or in no orbital, as between the atoms. Most metals' empty p shells aren't projected on, so their neighbours' counts and shares take in part of that weight.", "The empty d shell of Ca is projected on for the shares, and not for the counts.", "The d shell of Ca is wide enough to take in part of the neighbours' states, so its weight in the filled states can be too high.", "These states are calculated without spin–orbit coupling, which would split Pt 5d and Te 5p.", "The remaining notes are on the crystal's structure and ground state.", "In our tests on compounds of Rh, Ir, Pd, Pt or Au with oxygen or a halogen, the gap in r²SCAN was typically 30 to 50% narrower than HSE06's, which may itself be too wide."], "structure": {"cell": {"a": 5.205, "c": 10.028}, "sites": [["Ca", "2b", 0, 0, 0], ["Pt", "2c", "1/3", "2/3", 0.25], ["Te", "2d", "2/3", "1/3", 0.25], ["O", "12i", 0.0099, 0.3678, 0.6433]], "relaxed_in": "r²SCAN", "starting_structure": "a calculated one from the Alexandria database"}, "values": {"filled_shells": {"Pt 5d": {"electrons_per_atom": 7.6, "centre_eV": -3.44, "lower_mark_eV": -6.6, "upper_mark_eV": -0.2}, "Te 5s": {"electrons_per_atom": 0.8, "centre_eV": -9.89, "lower_mark_eV": -10.2, "upper_mark_eV": -5.7}, "Te 5p": {"electrons_per_atom": 1.2, "centre_eV": -5.96, "lower_mark_eV": -6.9, "upper_mark_eV": -2.9}, "O 2p": {"electrons_per_atom": 5.0, "centre_eV": -3.27, "lower_mark_eV": -6.4, "upper_mark_eV": -0.9}}, "shares_within_0.3_eV_of_the_valence_band_top_percent": {"O 2p": 59, "Pt 5d": 38, "Ca 3d": 1, "Te 5p": 1, "the rest": 2}, "shares_within_0.3_eV_of_the_conduction_band_bottom_percent": {"Pt 5d": 45, "O 2p": 37, "Te 5p": 4, "Ca 3d": 2, "Te 5s": 1, "the rest": 11}, "shares_of_the_highest_filled_state_percent": {"O 2p": 61, "Pt 5d": 36, "Ca 3d": 1, "Te 5p": 1, "the rest": 1}, "shares_of_the_lowest_empty_state_percent": {"Pt 5d": 45, "O 2p": 35, "Te 5p": 4, "Ca 3d": 3, "Te 5s": 2, "the rest": 11}}, "ground_state": {"method": "r²SCAN", "program": "our DFT code", "energy_above_hull_meV_per_atom": 0, "magnetic_order": "none"}, "run_times": {"this_property": ["Our DFT code, r²SCAN single point with density of states, 2 runs (18 atoms, 108 k-points, 864-point k-mesh for the density of states): 15 to 16 s each on 16 vCPUs (AMD EPYC).", "Of these, the runs added for the analysis of the shells (methods run: r²SCAN) used 4.0 vCPU-minutes.", "Of these, the runs added for the analysis of the band edges (methods run: r²SCAN) used 4.3 vCPU-minutes.", "A calculation may also rest on runs that weren't added for it."]}}